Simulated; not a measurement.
{"series": "interstitial H in a stack of In₀.₅Ga₀.₅P on GaAs(001), by its depth at interface 1, the (001) interface of GaAs under In₀.₅Ga₀.₅P", "what_changes": "its depth, and with it the local bonds and strain, and the potential of any built-in field, which in a glass is an accident of this small cell", "about": "These values are gathered from the members' own records, and the series may have further members that aren't given here. A pair of members is compared in the methods that have both. The methods disagree on it if two put it in opposite orders, each by more than any stated margin, and it's otherwise too close to tell if one is within that margin. Signs are counted likewise. A percentage is null where the mean size is within the margin. Agreement between methods doesn't show that they're right.", "quantities": [{"quantity": "the formation energy of charge −1, in eV, with atoms exchanged with their elements and the Fermi level at the valence edge of GaAs", "methods_and_checks": ["Plane-wave PAW DFT, with waves that fade out about a cutoff of 510 eV and end at 561, the one k-point (¼, ¼, ¼) and 0.01 eV of Gaussian smearing. The meta-GGA r²SCAN and the screened hybrid HSE06 each relaxed all the atoms, at a fixed lattice. Each cell is a periodic stack of 200 to 350 atoms or so, and a charge's images are corrected for in a model of layered dielectrics. Each charge has the lowest form that a search found near that site with the charge kept at the defect. Where a level lies outside the stack's gap, one of its charges is only metastable, and may lie several eV over a form that gives its carrier to the bands. A layer's band edges are calculated apart, in the same functional on a k-mesh, and lined up by the potential at its inner atoms. They are the bulk material's, and lack a thin layer's confinement, though a monolayer's are those of the lone sheet. A crystal's have r²SCAN's shift from spin–orbit coupling, which nothing else has, and a glass's lie in the tails of its bands. Against 10 measured levels of dangling bonds at Si and SiC under SiO₂, HSE06 was 0.58 eV off on average (28% of the gap). That failed our check, as it did no better between like cases than predicting no change. On Si its +1/0 levels were on average 0.31 eV too low (28%), and its 0/−1 levels 0.13 eV too high (12%). On SiC those of a C adatom over a second-layer C, which may not be the measured centre, were 2.01 eV too high (62%). Against 46 measured levels of main-group defects in bulk crystals, placed in the middle of such stacks' channels, HSE06 gave a value for 43, and was 0.13 eV off on average (7% of the gap). That missed our marks, but beat predicting no change between like cases. Against 24 measured levels of transition metals placed likewise, HSE06 was 0.18 eV off on average (13% of the gap). That passed our check. Against 7 measured valence offsets of heterojunctions, HSE06 was 0.12 eV off on average (23% of their size). That missed our marks, but beat predicting no change between like cases. HSE06's isotropic hyperfine couplings were a median of 22% from 9 measured ones. That missed our marks, but beat predicting no change between like cases."], "members": [{"member": "7.7 Å into the GaAs from interface 1, the (001) interface of GaAs under In₀.₅Ga₀.₅P (started beside As57)", "HSE06": 2.42, "HISS": 2.7, "r²SCAN": 2.18}, {"member": "4.9 Å into the GaAs from interface 1, the (001) interface of GaAs under In₀.₅Ga₀.₅P (started beside As73)", "HSE06": 2.43, "HISS": 2.71, "r²SCAN": 2.18}, {"member": "2.1 Å into the GaAs from interface 1, the (001) interface of GaAs under In₀.₅Ga₀.₅P (started beside As89)", "HSE06": 2.43, "HISS": 2.7, "r²SCAN": 2.18}, {"member": "0.7 Å into the In₀.₅Ga₀.₅P from interface 1, the (001) interface of GaAs under In₀.₅Ga₀.₅P (started beside P105)", "HSE06": 2.3, "HISS": 2.57, "r²SCAN": 2.04}, {"member": "3.4 Å into the In₀.₅Ga₀.₅P from interface 1, the (001) interface of GaAs under In₀.₅Ga₀.₅P (started beside P125)", "HSE06": 2.4, "HISS": 2.65, "r²SCAN": 2.13}, {"member": "6.4 Å into the In₀.₅Ga₀.₅P from interface 1, the (001) interface of GaAs under In₀.₅Ga₀.₅P (started beside P137)", "note": "In charge 0 the atoms ended in different forms in HSE06 and r²SCAN, so part of their difference is one of structure.", "HSE06": 2.35, "HISS": 2.6, "r²SCAN": 2.07}], "agreement": {"margin": 0.05, "all methods": {"on_each_member's_sign": {"agree": 6, "disagree": 0}, "on_each_pair's_order": {"agree": 7, "disagree": 0, "too_close_to_tell": 8}}, "HISS against HSE06": {"on_each_member's_sign": {"agree": 6, "disagree": 0}, "on_each_pair's_order": {"agree": 7, "disagree": 0, "too_close_to_tell": 8}, "mean_difference": 0.267, "mean_absolute_difference_as_percent_of_the_mean_size": 11.2, "mean_absolute_difference_in_changes_between_members_as_percent_of_their_mean_size": 26.4}, "r²SCAN against HSE06": {"on_each_member's_sign": {"agree": 6, "disagree": 0}, "on_each_pair's_order": {"agree": 7, "disagree": 0, "too_close_to_tell": 8}, "mean_difference": -0.258, "mean_absolute_difference_as_percent_of_the_mean_size": 10.8, "mean_absolute_difference_in_changes_between_members_as_percent_of_their_mean_size": 29.7}}}, {"quantity": "the level 0/−1, in eV over the valence edge of GaAs", "methods_and_checks": ["Plane-wave PAW DFT, with waves that fade out about a cutoff of 510 eV and end at 561, the one k-point (¼, ¼, ¼) and 0.01 eV of Gaussian smearing. The meta-GGA r²SCAN and the screened hybrid HSE06 each relaxed all the atoms, at a fixed lattice. Each cell is a periodic stack of 200 to 350 atoms or so, and a charge's images are corrected for in a model of layered dielectrics. Each charge has the lowest form that a search found near that site with the charge kept at the defect. Where a level lies outside the stack's gap, one of its charges is only metastable, and may lie several eV over a form that gives its carrier to the bands. A layer's band edges are calculated apart, in the same functional on a k-mesh, and lined up by the potential at its inner atoms. They are the bulk material's, and lack a thin layer's confinement, though a monolayer's are those of the lone sheet. A crystal's have r²SCAN's shift from spin–orbit coupling, which nothing else has, and a glass's lie in the tails of its bands. Against 10 measured levels of dangling bonds at Si and SiC under SiO₂, HSE06 was 0.58 eV off on average (28% of the gap). That failed our check, as it did no better between like cases than predicting no change. On Si its +1/0 levels were on average 0.31 eV too low (28%), and its 0/−1 levels 0.13 eV too high (12%). On SiC those of a C adatom over a second-layer C, which may not be the measured centre, were 2.01 eV too high (62%). Against 46 measured levels of main-group defects in bulk crystals, placed in the middle of such stacks' channels, HSE06 gave a value for 43, and was 0.13 eV off on average (7% of the gap). That missed our marks, but beat predicting no change between like cases. Against 24 measured levels of transition metals placed likewise, HSE06 was 0.18 eV off on average (13% of the gap). That passed our check. Against 7 measured valence offsets of heterojunctions, HSE06 was 0.12 eV off on average (23% of their size). That missed our marks, but beat predicting no change between like cases. HSE06's isotropic hyperfine couplings were a median of 22% from 9 measured ones. That missed our marks, but beat predicting no change between like cases."], "members": [{"member": "in charge 0, 7.1 Å into the GaAs from interface 1, the (001) interface of GaAs under In₀.₅Ga₀.₅P; in charge −1, 7.7 Å into the GaAs from interface 1, the (001) interface of GaAs under In₀.₅Ga₀.₅P (started beside As57)", "note": "In HSE06 these two charges are never the lowest together.", "HSE06": 0.38, "HISS": 0.63, "TASK": 0.34, "r²SCAN": 0.23}, {"member": "in charge 0, 4.2 Å into the GaAs from interface 1, the (001) interface of GaAs under In₀.₅Ga₀.₅P; in charge −1, 4.9 Å into the GaAs from interface 1, the (001) interface of GaAs under In₀.₅Ga₀.₅P (started beside As73)", "note": "In HSE06 these two charges are never the lowest together.", "HSE06": 0.41, "HISS": 0.67, "TASK": 0.37, "r²SCAN": 0.26}, {"member": "in charge 0, 4.2 Å into the GaAs from interface 1, the (001) interface of GaAs under In₀.₅Ga₀.₅P; in charge −1, 2.1 Å into the GaAs from interface 1, the (001) interface of GaAs under In₀.₅Ga₀.₅P (started beside As89)", "note": "In HSE06 these two charges are never the lowest together.", "HSE06": 0.41, "HISS": 0.65, "TASK": 0.36, "r²SCAN": 0.26}, {"member": "in charge 0, 0.4 Å into the GaAs from interface 1, the (001) interface of GaAs under In₀.₅Ga₀.₅P; in charge −1, 0.7 Å into the In₀.₅Ga₀.₅P from interface 1, the (001) interface of GaAs under In₀.₅Ga₀.₅P (started beside P105)", "note": "In HSE06 these two charges are never the lowest together.", "HSE06": 0.5, "HISS": 0.67, "TASK": 0.35, "r²SCAN": 0.3}, {"member": "in charge 0, 5.3 Å into the In₀.₅Ga₀.₅P from interface 1, the (001) interface of GaAs under In₀.₅Ga₀.₅P; in charge −1, 3.4 Å into the In₀.₅Ga₀.₅P from interface 1, the (001) interface of GaAs under In₀.₅Ga₀.₅P (started beside P125)", "note": "In HSE06 these two charges are never the lowest together.", "HSE06": 0.54, "HISS": 0.69, "TASK": 0.38, "r²SCAN": 0.34}, {"member": "in charge 0, 5.3 Å into the In₀.₅Ga₀.₅P from interface 1, the (001) interface of GaAs under In₀.₅Ga₀.₅P; in charge −1, 6.4 Å into the In₀.₅Ga₀.₅P from interface 1, the (001) interface of GaAs under In₀.₅Ga₀.₅P (started beside P137)", "note": "In HSE06 these two charges are never the lowest together. In charge 0 the atoms ended in different forms in HSE06 and r²SCAN, so part of their difference is one of structure.", "HSE06": 0.5, "HISS": 0.65, "TASK": 0.33, "r²SCAN": 0.32}], "agreement": {"margin": 0.05, "HISS against HSE06": {"on_each_member's_sign": {"agree": 6, "disagree": 0}, "on_each_pair's_order": {"agree": 1, "disagree": 0, "too_close_to_tell": 14}, "mean_difference": 0.203, "mean_absolute_difference_as_percent_of_the_mean_size": 44.5, "mean_absolute_difference_in_changes_between_members_as_percent_of_their_mean_size": 79.3}, "TASK against HSE06": {"on_each_member's_sign": {"agree": 6, "disagree": 0}, "on_each_pair's_order": {"agree": 0, "disagree": 0, "too_close_to_tell": 15}, "mean_difference": -0.102, "mean_absolute_difference_as_percent_of_the_mean_size": 22.3, "mean_absolute_difference_in_changes_between_members_as_percent_of_their_mean_size": 95.7}, "r²SCAN against HSE06": {"on_each_member's_sign": {"agree": 6, "disagree": 0}, "on_each_pair's_order": {"agree": 7, "disagree": 0, "too_close_to_tell": 8}, "mean_difference": -0.172, "mean_absolute_difference_as_percent_of_the_mean_size": 37.6, "mean_absolute_difference_in_changes_between_members_as_percent_of_their_mean_size": 37.1}}}, {"quantity": "the level +1/−1, in eV over the valence edge of GaAs", "methods_and_checks": ["Plane-wave PAW DFT, with waves that fade out about a cutoff of 510 eV and end at 561, the one k-point (¼, ¼, ¼) and 0.01 eV of Gaussian smearing. The meta-GGA r²SCAN and the screened hybrid HSE06 each relaxed all the atoms, at a fixed lattice. Each cell is a periodic stack of 200 to 350 atoms or so, and a charge's images are corrected for in a model of layered dielectrics. Each charge has the lowest form that a search found near that site with the charge kept at the defect. Where a level lies outside the stack's gap, one of its charges is only metastable, and may lie several eV over a form that gives its carrier to the bands. A layer's band edges are calculated apart, in the same functional on a k-mesh, and lined up by the potential at its inner atoms. They are the bulk material's, and lack a thin layer's confinement, though a monolayer's are those of the lone sheet. A crystal's have r²SCAN's shift from spin–orbit coupling, which nothing else has, and a glass's lie in the tails of its bands. Against 10 measured levels of dangling bonds at Si and SiC under SiO₂, HSE06 was 0.58 eV off on average (28% of the gap). That failed our check, as it did no better between like cases than predicting no change. On Si its +1/0 levels were on average 0.31 eV too low (28%), and its 0/−1 levels 0.13 eV too high (12%). On SiC those of a C adatom over a second-layer C, which may not be the measured centre, were 2.01 eV too high (62%). Against 46 measured levels of main-group defects in bulk crystals, placed in the middle of such stacks' channels, HSE06 gave a value for 43, and was 0.13 eV off on average (7% of the gap). That missed our marks, but beat predicting no change between like cases. Against 24 measured levels of transition metals placed likewise, HSE06 was 0.18 eV off on average (13% of the gap). That passed our check. Against 7 measured valence offsets of heterojunctions, HSE06 was 0.12 eV off on average (23% of their size). That missed our marks, but beat predicting no change between like cases. HSE06's isotropic hyperfine couplings were a median of 22% from 9 measured ones. That missed our marks, but beat predicting no change between like cases."], "members": [{"member": "in charge +1, 7.1 Å into the GaAs from interface 1, the (001) interface of GaAs under In₀.₅Ga₀.₅P; in charge −1, 7.7 Å into the GaAs from interface 1, the (001) interface of GaAs under In₀.₅Ga₀.₅P (started beside As57)", "HSE06": 0.81, "HISS": 1.03, "TASK": 0.77, "r²SCAN": 0.59}, {"member": "in charge +1, 4.3 Å into the GaAs from interface 1, the (001) interface of GaAs under In₀.₅Ga₀.₅P; in charge −1, 4.9 Å into the GaAs from interface 1, the (001) interface of GaAs under In₀.₅Ga₀.₅P (started beside As73)", "HSE06": 0.81, "HISS": 1.04, "TASK": 0.78, "r²SCAN": 0.6}, {"member": "in charge +1, 4.2 Å into the GaAs from interface 1, the (001) interface of GaAs under In₀.₅Ga₀.₅P; in charge −1, 2.1 Å into the GaAs from interface 1, the (001) interface of GaAs under In₀.₅Ga₀.₅P (started beside As89)", "HSE06": 0.81, "HISS": 1.03, "TASK": 0.77, "r²SCAN": 0.6}, {"member": "in charge +1, 0.0 Å into the GaAs from interface 1, the (001) interface of GaAs under In₀.₅Ga₀.₅P; in charge −1, 0.7 Å into the In₀.₅Ga₀.₅P from interface 1, the (001) interface of GaAs under In₀.₅Ga₀.₅P (started beside P105)", "HSE06": 0.85, "HISS": 1.08, "TASK": 0.78, "r²SCAN": 0.62}, {"member": "in charge +1, 4.0 Å into the In₀.₅Ga₀.₅P from interface 1, the (001) interface of GaAs under In₀.₅Ga₀.₅P; in charge −1, 3.4 Å into the In₀.₅Ga₀.₅P from interface 1, the (001) interface of GaAs under In₀.₅Ga₀.₅P (started beside P125)", "HSE06": 0.87, "HISS": 1.09, "TASK": 0.79, "r²SCAN": 0.63}, {"member": "in charge +1, 6.8 Å into the In₀.₅Ga₀.₅P from interface 1, the (001) interface of GaAs under In₀.₅Ga₀.₅P; in charge −1, 6.4 Å into the In₀.₅Ga₀.₅P from interface 1, the (001) interface of GaAs under In₀.₅Ga₀.₅P (started beside P137)", "note": "In charge 0 the atoms ended in different forms in HSE06 and r²SCAN, so part of their difference is one of structure.", "HSE06": 0.86, "HISS": 1.08, "TASK": 0.79, "r²SCAN": 0.62}], "agreement": {"margin": 0.05, "HISS against HSE06": {"on_each_member's_sign": {"agree": 6, "disagree": 0}, "on_each_pair's_order": {"agree": 2, "disagree": 0, "too_close_to_tell": 13}, "mean_difference": 0.223, "mean_absolute_difference_as_percent_of_the_mean_size": 26.7, "mean_absolute_difference_in_changes_between_members_as_percent_of_their_mean_size": null}, "TASK against HSE06": {"on_each_member's_sign": {"agree": 6, "disagree": 0}, "on_each_pair's_order": {"agree": 0, "disagree": 0, "too_close_to_tell": 15}, "mean_difference": -0.055, "mean_absolute_difference_as_percent_of_the_mean_size": 6.6, "mean_absolute_difference_in_changes_between_members_as_percent_of_their_mean_size": null}, "r²SCAN against HSE06": {"on_each_member's_sign": {"agree": 6, "disagree": 0}, "on_each_pair's_order": {"agree": 0, "disagree": 0, "too_close_to_tell": 15}, "mean_difference": -0.225, "mean_absolute_difference_as_percent_of_the_mean_size": 26.9, "mean_absolute_difference_in_changes_between_members_as_percent_of_their_mean_size": null}}}, {"quantity": "the formation energy of charge 0, in eV, with atoms exchanged with their elements", "methods_and_checks": ["Plane-wave PAW DFT, with waves that fade out about a cutoff of 510 eV and end at 561, the one k-point (¼, ¼, ¼) and 0.01 eV of Gaussian smearing. The meta-GGA r²SCAN and the screened hybrid HSE06 each relaxed all the atoms, at a fixed lattice. Each cell is a periodic stack of 200 to 350 atoms or so, and a charge's images are corrected for in a model of layered dielectrics. Each charge has the lowest form that a search found near that site with the charge kept at the defect. Where a level lies outside the stack's gap, one of its charges is only metastable, and may lie several eV over a form that gives its carrier to the bands. A layer's band edges are calculated apart, in the same functional on a k-mesh, and lined up by the potential at its inner atoms. They are the bulk material's, and lack a thin layer's confinement, though a monolayer's are those of the lone sheet. A crystal's have r²SCAN's shift from spin–orbit coupling, which nothing else has, and a glass's lie in the tails of its bands. Against 10 measured levels of dangling bonds at Si and SiC under SiO₂, HSE06 was 0.58 eV off on average (28% of the gap). That failed our check, as it did no better between like cases than predicting no change. On Si its +1/0 levels were on average 0.31 eV too low (28%), and its 0/−1 levels 0.13 eV too high (12%). On SiC those of a C adatom over a second-layer C, which may not be the measured centre, were 2.01 eV too high (62%). Against 46 measured levels of main-group defects in bulk crystals, placed in the middle of such stacks' channels, HSE06 gave a value for 43, and was 0.13 eV off on average (7% of the gap). That missed our marks, but beat predicting no change between like cases. Against 24 measured levels of transition metals placed likewise, HSE06 was 0.18 eV off on average (13% of the gap). That passed our check. Against 7 measured valence offsets of heterojunctions, HSE06 was 0.12 eV off on average (23% of their size). That missed our marks, but beat predicting no change between like cases. HSE06's isotropic hyperfine couplings were a median of 22% from 9 measured ones. That missed our marks, but beat predicting no change between like cases."], "members": [{"member": "7.1 Å into the GaAs from interface 1, the (001) interface of GaAs under In₀.₅Ga₀.₅P (started beside As57)", "HSE06": 2.05, "HISS": 2.07, "r²SCAN": 1.94}, {"member": "4.2 Å into the GaAs from interface 1, the (001) interface of GaAs under In₀.₅Ga₀.₅P (started beside As73)", "HSE06": 2.02, "HISS": 2.05, "r²SCAN": 1.91}, {"member": "4.2 Å into the GaAs from interface 1, the (001) interface of GaAs under In₀.₅Ga₀.₅P (started beside As89)", "HSE06": 2.02, "HISS": 2.05, "r²SCAN": 1.91}, {"member": "0.4 Å into the GaAs from interface 1, the (001) interface of GaAs under In₀.₅Ga₀.₅P (started beside P105)", "HSE06": 1.8, "HISS": 1.9, "r²SCAN": 1.73}, {"member": "5.3 Å into the In₀.₅Ga₀.₅P from interface 1, the (001) interface of GaAs under In₀.₅Ga₀.₅P (started beside P125)", "HSE06": 1.86, "HISS": 1.96, "r²SCAN": 1.79}, {"member": "5.3 Å into the In₀.₅Ga₀.₅P from interface 1, the (001) interface of GaAs under In₀.₅Ga₀.₅P (started beside P137)", "note": "In charge 0 the atoms ended in different forms in HSE06 and r²SCAN, so part of their difference is one of structure.", "HSE06": 1.86, "HISS": 1.96, "r²SCAN": 1.76}], "agreement": {"margin": 0.05, "all methods": {"on_each_member's_sign": {"agree": 6, "disagree": 0}, "on_each_pair's_order": {"agree": 10, "disagree": 0, "too_close_to_tell": 5}}, "HISS against HSE06": {"on_each_member's_sign": {"agree": 6, "disagree": 0}, "on_each_pair's_order": {"agree": 11, "disagree": 0, "too_close_to_tell": 4}, "mean_difference": 0.0633, "mean_absolute_difference_as_percent_of_the_mean_size": 3.3, "mean_absolute_difference_in_changes_between_members_as_percent_of_their_mean_size": 36.0}, "r²SCAN against HSE06": {"on_each_member's_sign": {"agree": 6, "disagree": 0}, "on_each_pair's_order": {"agree": 10, "disagree": 0, "too_close_to_tell": 5}, "mean_difference": -0.095, "mean_absolute_difference_as_percent_of_the_mean_size": 4.9, "mean_absolute_difference_in_changes_between_members_as_percent_of_their_mean_size": 17.5}}}, {"quantity": "the level +1/0, in eV over the valence edge of GaAs", "methods_and_checks": ["Plane-wave PAW DFT, with waves that fade out about a cutoff of 510 eV and end at 561, the one k-point (¼, ¼, ¼) and 0.01 eV of Gaussian smearing. The meta-GGA r²SCAN and the screened hybrid HSE06 each relaxed all the atoms, at a fixed lattice. Each cell is a periodic stack of 200 to 350 atoms or so, and a charge's images are corrected for in a model of layered dielectrics. Each charge has the lowest form that a search found near that site with the charge kept at the defect. Where a level lies outside the stack's gap, one of its charges is only metastable, and may lie several eV over a form that gives its carrier to the bands. A layer's band edges are calculated apart, in the same functional on a k-mesh, and lined up by the potential at its inner atoms. They are the bulk material's, and lack a thin layer's confinement, though a monolayer's are those of the lone sheet. A crystal's have r²SCAN's shift from spin–orbit coupling, which nothing else has, and a glass's lie in the tails of its bands. Against 10 measured levels of dangling bonds at Si and SiC under SiO₂, HSE06 was 0.58 eV off on average (28% of the gap). That failed our check, as it did no better between like cases than predicting no change. On Si its +1/0 levels were on average 0.31 eV too low (28%), and its 0/−1 levels 0.13 eV too high (12%). On SiC those of a C adatom over a second-layer C, which may not be the measured centre, were 2.01 eV too high (62%). Against 46 measured levels of main-group defects in bulk crystals, placed in the middle of such stacks' channels, HSE06 gave a value for 43, and was 0.13 eV off on average (7% of the gap). That missed our marks, but beat predicting no change between like cases. Against 24 measured levels of transition metals placed likewise, HSE06 was 0.18 eV off on average (13% of the gap). That passed our check. Against 7 measured valence offsets of heterojunctions, HSE06 was 0.12 eV off on average (23% of their size). That missed our marks, but beat predicting no change between like cases. HSE06's isotropic hyperfine couplings were a median of 22% from 9 measured ones. That missed our marks, but beat predicting no change between like cases."], "members": [{"member": "in charge +1, 7.1 Å into the GaAs from interface 1, the (001) interface of GaAs under In₀.₅Ga₀.₅P; in charge 0, 7.1 Å into the GaAs from interface 1, the (001) interface of GaAs under In₀.₅Ga₀.₅P (started beside As57)", "note": "In HSE06 these two charges are never the lowest together.", "HSE06": 1.23, "HISS": 1.43, "TASK": 1.21, "r²SCAN": 0.95}, {"member": "in charge +1, 4.3 Å into the GaAs from interface 1, the (001) interface of GaAs under In₀.₅Ga₀.₅P; in charge 0, 4.2 Å into the GaAs from interface 1, the (001) interface of GaAs under In₀.₅Ga₀.₅P (started beside As73)", "note": "In HSE06 these two charges are never the lowest together.", "HSE06": 1.22, "HISS": 1.41, "TASK": 1.19, "r²SCAN": 0.93}, {"member": "in charge +1, 4.2 Å into the GaAs from interface 1, the (001) interface of GaAs under In₀.₅Ga₀.₅P; in charge 0, 4.2 Å into the GaAs from interface 1, the (001) interface of GaAs under In₀.₅Ga₀.₅P (started beside As89)", "note": "In HSE06 these two charges are never the lowest together.", "HSE06": 1.22, "HISS": 1.41, "TASK": 1.19, "r²SCAN": 0.93}, {"member": "in charge +1, 0.0 Å into the GaAs from interface 1, the (001) interface of GaAs under In₀.₅Ga₀.₅P; in charge 0, 0.4 Å into the GaAs from interface 1, the (001) interface of GaAs under In₀.₅Ga₀.₅P (started beside P105)", "note": "In HSE06 these two charges are never the lowest together.", "HSE06": 1.19, "HISS": 1.49, "TASK": 1.21, "r²SCAN": 0.93}, {"member": "in charge +1, 4.0 Å into the In₀.₅Ga₀.₅P from interface 1, the (001) interface of GaAs under In₀.₅Ga₀.₅P; in charge 0, 5.3 Å into the In₀.₅Ga₀.₅P from interface 1, the (001) interface of GaAs under In₀.₅Ga₀.₅P (started beside P125)", "note": "In HSE06 these two charges are never the lowest together.", "HSE06": 1.19, "HISS": 1.48, "TASK": 1.2, "r²SCAN": 0.93}, {"member": "in charge +1, 6.8 Å into the In₀.₅Ga₀.₅P from interface 1, the (001) interface of GaAs under In₀.₅Ga₀.₅P; in charge 0, 5.3 Å into the In₀.₅Ga₀.₅P from interface 1, the (001) interface of GaAs under In₀.₅Ga₀.₅P (started beside P137)", "note": "In HSE06 these two charges are never the lowest together. In charge 0 the atoms ended in different forms in HSE06 and r²SCAN, so part of their difference is one of structure.", "HSE06": 1.22, "HISS": 1.51, "TASK": 1.24, "r²SCAN": 0.93}], "agreement": {"margin": 0.05, "HISS against HSE06": {"on_each_member's_sign": {"agree": 6, "disagree": 0}, "on_each_pair's_order": {"agree": 0, "disagree": 0, "too_close_to_tell": 15}, "mean_difference": 0.243, "mean_absolute_difference_as_percent_of_the_mean_size": 20.1, "mean_absolute_difference_in_changes_between_members_as_percent_of_their_mean_size": null}, "TASK against HSE06": {"on_each_member's_sign": {"agree": 6, "disagree": 0}, "on_each_pair's_order": {"agree": 0, "disagree": 0, "too_close_to_tell": 15}, "mean_difference": -0.005, "mean_absolute_difference_as_percent_of_the_mean_size": 1.8, "mean_absolute_difference_in_changes_between_members_as_percent_of_their_mean_size": null}, "r²SCAN against HSE06": {"on_each_member's_sign": {"agree": 6, "disagree": 0}, "on_each_pair's_order": {"agree": 0, "disagree": 0, "too_close_to_tell": 15}, "mean_difference": -0.278, "mean_absolute_difference_as_percent_of_the_mean_size": 23.0, "mean_absolute_difference_in_changes_between_members_as_percent_of_their_mean_size": null}}}, {"quantity": "the formation energy of charge +1, in eV, with atoms exchanged with their elements and the Fermi level at the valence edge of GaAs", "methods_and_checks": ["Plane-wave PAW DFT, with waves that fade out about a cutoff of 510 eV and end at 561, the one k-point (¼, ¼, ¼) and 0.01 eV of Gaussian smearing. The meta-GGA r²SCAN and the screened hybrid HSE06 each relaxed all the atoms, at a fixed lattice. Each cell is a periodic stack of 200 to 350 atoms or so, and a charge's images are corrected for in a model of layered dielectrics. Each charge has the lowest form that a search found near that site with the charge kept at the defect. Where a level lies outside the stack's gap, one of its charges is only metastable, and may lie several eV over a form that gives its carrier to the bands. A layer's band edges are calculated apart, in the same functional on a k-mesh, and lined up by the potential at its inner atoms. They are the bulk material's, and lack a thin layer's confinement, though a monolayer's are those of the lone sheet. A crystal's have r²SCAN's shift from spin–orbit coupling, which nothing else has, and a glass's lie in the tails of its bands. Against 10 measured levels of dangling bonds at Si and SiC under SiO₂, HSE06 was 0.58 eV off on average (28% of the gap). That failed our check, as it did no better between like cases than predicting no change. On Si its +1/0 levels were on average 0.31 eV too low (28%), and its 0/−1 levels 0.13 eV too high (12%). On SiC those of a C adatom over a second-layer C, which may not be the measured centre, were 2.01 eV too high (62%). Against 46 measured levels of main-group defects in bulk crystals, placed in the middle of such stacks' channels, HSE06 gave a value for 43, and was 0.13 eV off on average (7% of the gap). That missed our marks, but beat predicting no change between like cases. Against 24 measured levels of transition metals placed likewise, HSE06 was 0.18 eV off on average (13% of the gap). That passed our check. Against 7 measured valence offsets of heterojunctions, HSE06 was 0.12 eV off on average (23% of their size). That missed our marks, but beat predicting no change between like cases. HSE06's isotropic hyperfine couplings were a median of 22% from 9 measured ones. That missed our marks, but beat predicting no change between like cases."], "members": [{"member": "7.1 Å into the GaAs from interface 1, the (001) interface of GaAs under In₀.₅Ga₀.₅P (started beside As57)", "HSE06": 0.81, "HISS": 0.65, "r²SCAN": 0.99}, {"member": "4.3 Å into the GaAs from interface 1, the (001) interface of GaAs under In₀.₅Ga₀.₅P (started beside As73)", "HSE06": 0.8, "HISS": 0.64, "r²SCAN": 0.98}, {"member": "4.2 Å into the GaAs from interface 1, the (001) interface of GaAs under In₀.₅Ga₀.₅P (started beside As89)", "HSE06": 0.8, "HISS": 0.64, "r²SCAN": 0.98}, {"member": "0.0 Å into the GaAs from interface 1, the (001) interface of GaAs under In₀.₅Ga₀.₅P (started beside P105)", "HSE06": 0.61, "HISS": 0.41, "r²SCAN": 0.8}, {"member": "4.0 Å into the In₀.₅Ga₀.₅P from interface 1, the (001) interface of GaAs under In₀.₅Ga₀.₅P (started beside P125)", "HSE06": 0.67, "HISS": 0.48, "r²SCAN": 0.86}, {"member": "6.8 Å into the In₀.₅Ga₀.₅P from interface 1, the (001) interface of GaAs under In₀.₅Ga₀.₅P (started beside P137)", "note": "In charge 0 the atoms ended in different forms in HSE06 and r²SCAN, so part of their difference is one of structure.", "HSE06": 0.64, "HISS": 0.45, "r²SCAN": 0.83}], "agreement": {"margin": 0.05, "all methods": {"on_each_member's_sign": {"agree": 6, "disagree": 0}, "on_each_pair's_order": {"agree": 10, "disagree": 0, "too_close_to_tell": 5}}, "HISS against HSE06": {"on_each_member's_sign": {"agree": 6, "disagree": 0}, "on_each_pair's_order": {"agree": 10, "disagree": 0, "too_close_to_tell": 5}, "mean_difference": -0.177, "mean_absolute_difference_as_percent_of_the_mean_size": 24.5, "mean_absolute_difference_in_changes_between_members_as_percent_of_their_mean_size": 19.9}, "r²SCAN against HSE06": {"on_each_member's_sign": {"agree": 6, "disagree": 0}, "on_each_pair's_order": {"agree": 10, "disagree": 0, "too_close_to_tell": 5}, "mean_difference": 0.185, "mean_absolute_difference_as_percent_of_the_mean_size": 25.6, "mean_absolute_difference_in_changes_between_members_as_percent_of_their_mean_size": 5.6}}}]}